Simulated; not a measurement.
{"formula": "YNb3(PO4)6", "space_group": "R3", "property": "spin–orbit splittings at the band edges", "method": {"name": "r²SCAN with spin–orbit coupling", "program": "dft", "known_error": "In our tests on 11 semiconductors with no atom heavier than tellurium, r²SCAN's split-off energies were typically 5% under the measured ones (in Carrier and Wei, arXiv:cond-mat/0403409), while its gaps are usually too narrow, and its spin splittings have had only one test against measurement (Sakano et al., arXiv:1205.3005)."}, "notes": ["The bands, and so the gap, were made self-consistent with spin–orbit coupling, with no atom moved.", "Coordinates of k are in the reciprocal axes of the conventional cell.", "The remaining notes are on the crystal's structure and ground state.", "In a wide-gap oxide of Ti, V, Nb, Ta, Mo or W, the gap in r²SCAN is typically 0 to 15% below the measured edge of absorption, by our tests."], "values": {"r²SCAN_gap_without_the_coupling_eV": 3.51, "r²SCAN_gap_with_the_coupling_eV": 3.5, "valence_top_at": "near k = (0, 0, 0.25)", "conduction_bottom_at": "near k = (0.21, −0.17, 0.38)", "valence_spin_splitting_meV": 13, "valence_spin_splitting_coefficient_α_eV_Å": 0.14, "conduction_spin_splitting_meV": 24, "conduction_spin_splitting_coefficient_α_eV_Å": 0.25}, "structure": {"cell": {"a": 8.778, "c": 22.392}, "sites": [["Y", "3a", 0, 0, -0.0001], ["Nb", "3a", 0, 0, 0.222], ["Nb", "3a", 0, 0, 0.5038], ["Nb", "3a", 0, 0, 0.7222], ["P", "9b", 0.0475, 0.3802, 0.7804], ["P", "9b", 0.0708, 0.6871, 0.2799], ["O", "9b", 0.0126, 0.1974, 0.4593], ["O", "9b", 0.0284, 0.8375, 0.2734], ["O", "9b", 0.0532, 0.2074, 0.7702], ["O", "9b", 0.055, 0.2235, 0.0607], ["O", "9b", 0.1546, 0.7287, 0.6171], ["O", "9b", 0.1587, 0.4705, 0.8367], ["O", "9b", 0.1749, 0.6983, 0.2236], ["O", "9b", 0.1905, 0.7279, 0.3352]], "relaxed_in": "r²SCAN", "starting_structure": "a guess, made by putting other elements into another crystal's structure, and relaxing or resizing it with learned potentials"}, "ground_state": {"method": "r²SCAN", "program": "dft", "energy_above_hull_meV_per_atom": 0, "magnetic_order": "none"}, "notes_on_the_results": {"notes": ["Without the coupling, neither edge is a threefold level that lies clear of the other bands, so no split-off energy is given.", "Spins at the valence edge: the band's two branches lie 13 meV apart. The edge lies 0.070 Å⁻¹ from Γ, where time reversal makes them meet, and 3.0 meV higher than the band there. Near Γ they part by 2αk, with a linear coefficient α of 0.14 eV Å along [0 0 1] and next to nothing across it. The spins keep mostly to one axis, along [0 0 1]. Their component along it makes up 100% of their squared length, with each direction of k weighted by its splitting squared. Rashba's pattern makes up 0% of the spins' squared length, with the same weights.", "Spins at the conduction edge: the band's two branches lie 24 meV apart. The edge lies 0.190 Å⁻¹ from Γ, where time reversal makes them meet, and 10 meV lower than the band there. Near Γ they part by 2αk, with a linear coefficient α of 0.25 eV Å along [0 0 1] and next to nothing across it. The edge's offset is partly in a direction with less splitting, and parts the levels only as 0.105 Å⁻¹ would at the largest α. The spins keep mostly to one axis, along [0 0 1]. Their component along it makes up 100% of their squared length, with each direction of k weighted by its splitting squared. Rashba's pattern makes up 0% of the spins' squared length, with the same weights."]}, "run_times": {"this_property": ["r²SCAN+SOC single point with band energies (34 atoms, 25 k-points, with a search for the band edges over many further k-points): 1.9 min on 16 vCPUs (AMD EPYC)."]}}